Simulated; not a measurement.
{"formula": "V2CS", "space_group": "R-3m", "property": "orbital make-up of the electronic states", "method": {"name": "r²SCAN, with Löwdin's projections of the states", "program": "our DFT code", "known_error": "In our tests on 61 crystals, our DFT code and VASP agreed within 0.05 eV on a centre and 1 point on a share nine times in ten, but another choice of orbitals often changes a share by 10 to 60% of itself, and typically moves a centre by 0.1 eV, or by 0.3 for an early metal's d and 0.7 for a metal's p."}, "notes": ["Our DFT code projects the states on free atoms' orbitals, made orthogonal by Löwdin's method, and our own script averages over energy, so counts and shares are approximate.", "A shell's centre is the mean energy of the middle 80% of its filled states, over all its element's atoms, and its marks are the means around their 10% and 90% points. Its count includes its share of the bonds, so a formally empty shell has one too.", "Energies are from the Fermi level, and states are counted down to −17 eV. A shell may have gaps between its marks, so its centre is a mean and needn't be a level. Weight in a distant band can pull a mark far out, and the centre too.", "Densities of states are of both spins, and are converged to about 5%, except beside narrow peaks and in dips. Those at the Fermi level are averaged over about 0.1 eV, so beside a steep edge they take in its tail.", "The rest of the states lies in shells that aren't named, such as most elements' outer s, or in no orbital, as between the atoms. Most metals' empty p shells aren't projected on, so their neighbours' counts and shares take in part of that weight.", "The remaining notes are on the crystal's structure and ground state.", "r²SCAN can give a metal moments that are too large, or that the real one lacks, and can choose the wrong order."], "structure": {"cell": {"a": 3.116, "c": 16.482}, "sites": [["V", "6c", 0, 0, 0.2729], ["C", "3a", 0, 0, 0], ["S", "3b", 0, 0, 0.5]], "relaxed_in": "r²SCAN", "starting_structure": "a calculated one from the Alexandria database"}, "values": {"filled_shells": {"V 3d": {"electrons_per_atom": 3.8, "centre_eV": -2.96, "lower_mark_eV": -7.3, "upper_mark_eV": -0.5}, "C 2p": {"electrons_per_atom": 3.4, "centre_eV": -4.52, "lower_mark_eV": -6.4, "upper_mark_eV": -3.1}, "S 3p": {"electrons_per_atom": 4.7, "centre_eV": -4.91, "lower_mark_eV": -7.1, "upper_mark_eV": -2.2}}, "states_at_the_fermi_level_per_eV_per_atom": 0.43, "mean_states_per_eV_per_atom_in_ranges_from_the_fermi_level": {"−1.5 to 0 eV": 0.5, "−0.3 to 0 eV": 0.45, "0 to 0.3 eV": 0.59, "0 to 1.5 eV": 0.9}, "shares_at_the_fermi_level_percent": {"V 3d": 87, "S 3p": 6, "C 2p": 4, "the rest": 4}, "states_at_the_fermi_level_per_eV_per_atom_of_its_element": {"V 3d": 0.74, "C 2p": 0.064, "S 3p": 0.097}}, "ground_state": {"method": "r²SCAN", "program": "our DFT code", "energy_above_hull_meV_per_atom": 170, "magnetic_order": "antiferromagnetic"}, "notes_on_the_results": {"notes": ["Within 1.5 eV of the Fermi level the density of states, per eV and atom and averaged over about 0.1 eV, is highest (1.29) at +0.85 eV. Within 1.5 eV of the Fermi level it is lowest (0.39) at −1.10 eV."]}, "run_times": {"this_property": ["Our DFT code, r²SCAN single point with density of states (8 atoms, 13×13×13 k-mesh, 24×24×24 k-mesh for the density of states, spin-polarised): 57 s on 16 vCPUs (Intel Xeon)."]}}